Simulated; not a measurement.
{"material": "amorphous Hf₀.₉Er₀.₁O₁.₉₅ on 4H-SiC", "family": "amorphous insulators on GaN and silicon carbide", "design": {"channel": "4H-SiC", "host": "Hf", "guest": "Er", "share": 0.1, "nitrogen": 0}, "what": "one cell of amorphous Hf₀.₉Er₀.₁O₁.₉₅", "formula": "Er4Hf31O68", "method": "Quenched from the melt with the learned potential PET-MAD, which also gave the vibrations, and relaxed with its cell in r²SCAN (our DFT code). The gap with vibrations is from one snapshot, so its difference from the gap at rest is noisy. A gap is at Γ. It passes over one filled level for every 20 anions, and up to as many empty ones that are spread over fewer than ten atoms. The optical permittivity is from r²SCAN in VASP.", "check_against_measurements": {"summary": "Barriers for holes were compared with 18 photoemission values from three groups, mostly of simple oxides on GaN. A change of insulator within one group's values was 0.63 eV off, against 1.03 eV for predicting no change, but among the metal oxides alone it was hardly better than predicting no change. Barriers for electrons failed the same check (1.6 eV off, no better than no change), and oxynitrides, the interface's own dipole and the other properties are unchecked.", "properties": {"barrier for holes": {"bar": "missed, with an error in a change of 0.63 eV, where 0.5 was allowed and predicting no change gives 1.03", "least_change_taken_as_resolved": "0.65 eV"}}, "failed": {"barrier for electrons": "an error in a change of 1.63 eV, against a bar of 0.50 and 1.60 for predicting no change"}}, "known_limit": "Against 12 measured cases on GaN and SiC, ten of this method's conduction edges were within about 0.8 eV, as often high as low. MgO's was about 3 eV too low, and that of an oxide of Al and Ti 1.5 eV too high. So a change in the barrier for electrons between insulators was no better than predicting none. Where our DFT code holds a lanthanide's 4f shell in the core, it uses pslibrary's PAW files with an added f projector. That projector was set by agreement with VASP, so a repeat in VASP isn't wholly independent.", "caveats": ["The learned potential treated Er as Y. DFT has Er with its 4f shell in the core, so the edges leave out any 4f levels.", "By our own rule, a cell is partly crystallised if its cations' strongest Bragg peak is over half a perfect crystal's. Glassy ones have 0.15 to 0.4 of it, and some lie between.", "The hybrid's gaps of these glasses can miss those of real films by about 2 eV either way. Silica's is 9.9 eV against a measured 8.9 (Afanas'ev and Stesmans, 2000), and MgO's barriers on GaN are 2.3 eV for holes and 0.1 for electrons, against a measured 1.2 and 2.8 (Supardan and colleagues, 2019)."], "quench_ps": 14.1, "partly_crystallised": false, "density_g_cm3": 8.841, "optical_permittivity_zz": 4.024, "gap_ev": {"r2scan": 4.452, "hse06": 5.507, "dielectric_dependent_pbe0": 6.252, "dielectric_dependent_pbe0_with_vibrations": 5.961}, "cations": {"Er": {"anions_around": 7.0, "median_bond_angstrom": 2.275}, "Hf": {"anions_around": 6.484, "median_bond_angstrom": 2.111}}, "largest_force_left_ev_angstrom": 0.023, "structure_from_learned_potential": {"lattice_angstrom": [[11.158, 0.0, 0.0], [0.0, 11.158, 0.0], [0.0, 0.0, 11.158]], "sites_fractional": [["O", 0.5568, 0.5477, 0.0149], ["O", 0.733, 0.701, 0.0038], ["O", 0.4547, 0.73, 0.1237], ["O", 0.3715, 0.3337, 0.7425], ["Hf", 0.9128, 0.7008, 0.0473], ["Hf", 0.5492, 0.9608, 0.7546], ["O", 0.5758, 0.5545, 0.2873], ["Hf", 0.4781, 0.1564, 0.0498], ["O", 0.1774, 0.6936, 0.6857], ["O", 0.7296, 0.0358, 0.3711], ["Hf", 0.4581, 0.4845, 0.6315], ["O", 0.8639, 0.1297, 0.049], ["Hf", 0.9645, 0.6067, 0.3091], ["O", 0.5713, 0.1163, 0.6409], ["O", 0.0133, 0.4206, 0.3247], ["Hf", 0.3673, 0.7405, 0.7045], ["Hf", 0.7259, 0.6435, 0.5949], ["Hf", 0.217, 0.1677, 0.169], ["O", 0.6331, 0.2456, 0.1068], ["Hf", 0.2338, 0.2779, 0.6358], ["O", 0.8525, 0.5244, 0.6367], ["Hf", 0.1923, 0.4673, 0.3893], ["O", 0.8795, 0.7648, 0.5954], ["Er", 0.3138, 0.8651, 0.9827], ["O", 0.905, 0.8472, 0.9352], ["O", 0.4023, 0.2124, 0.2055], ["O", 0.9754, 0.7973, 0.373], ["O", 0.8119, 0.2739, 0.2562], ["O", 0.2716, 0.8833, 0.7888], ["O", 0.4831, 0.0723, 0.4079], ["Hf", 0.6126, 0.6499, 0.871], ["O", 0.9602, 0.5425, 0.128], ["O", 0.4937, 0.3223, 0.9394], ["Hf", 0.4917, 0.6633, 0.4084], ["O", 0.7297, 0.4688, 0.1586], ["O", 0.3797, 0.6422, 0.552], ["O", 0.8204, 0.5253, 0.403], ["O", 0.9528, 0.0467, 0.848], ["O", 0.5595, 0.2906, 0.385], ["O", 0.0786, 0.0384, 0.1932], ["Hf", 0.5426, 0.2452, 0.7708], ["Hf", 0.2959, 0.6309, 0.1601], ["Hf", 0.7773, 0.8488, 0.3305], ["Er", 0.4573, 0.92, 0.2272], ["O", 0.3018, 0.1489, 0.5331], ["O", 0.6238, 0.8104, 0.249], ["O", 0.0227, 0.8131, 0.1353], ["Hf", 0.386, 0.2358, 0.3833], ["O", 0.861, 0.3577, 0.9806], ["Hf", 0.6444, 0.1549, 0.4772], ["Hf", 0.1283, 0.8892, 0.2806], ["O", 0.1784, 0.8743, 0.4708], ["O", 0.3027, 0.4789, 0.0664], ["O", 0.4409, 0.8965, 0.6236], ["O", 0.493, 0.8071, 0.8492], ["O", 0.3495, 0.5673, 0.3282], ["O", 0.8195, 0.6988, 0.2241], ["O", 0.2691, 0.031, 0.3174], ["Hf", 0.6915, 0.4172, 0.3383], ["Hf", 0.9391, 0.3617, 0.1576], ["O", 0.1435, 0.6033, 0.2597], ["O", 0.3592, 0.5755, 0.7918], ["O", 0.8358, 0.9501, 0.1854], ["Er", 0.8907, 0.4798, 0.8168], ["O", 0.1406, 0.9723, 0.9711], ["O", 0.4181, 0.8296, 0.3956], ["O", 0.2877, 0.2189, 0.0032], ["O", 0.2269, 0.6908, 0.9866], ["Hf", 0.1675, 0.6065, 0.8446], ["Hf", 0.9711, 0.9784, 0.0485], ["O", 0.2596, 0.8182, 0.1913], ["O", 0.0786, 0.269, 0.1168], ["O", 0.5908, 0.532, 0.5035], ["O", 0.6739, 0.7566, 0.4633], ["O", 0.0323, 0.8962, 0.6852], ["O", 0.7012, 0.491, 0.8515], ["Hf", 0.0564, 0.7603, 0.5517], ["O", 0.5574, 0.6384, 0.6949], ["O", 0.2279, 0.3008, 0.3129], ["Hf", 0.3106, 0.375, 0.9297], ["O", 0.6943, 0.2305, 0.8626], ["Hf", 0.6324, 0.6537, 0.1508], ["O", 0.5909, 0.0313, 0.1287], ["O", 0.7514, 0.7185, 0.7692], ["O", 0.3501, 0.3874, 0.5058], ["O", 0.4857, 0.0817, 0.8666], ["O", 0.3589, 0.0196, 0.0864], ["Hf", 0.8663, 0.2038, 0.8715], ["Hf", 0.6634, 0.3937, 0.0052], ["Hf", 0.8642, 0.8628, 0.7596], ["Hf", 0.1287, 0.9988, 0.796], ["O", 0.7629, 0.2866, 0.4832], ["Er", 0.9231, 0.3871, 0.5259], ["O", 0.0655, 0.5952, 0.4748], ["O", 0.1683, 0.1586, 0.7438], ["O", 0.9211, 0.3031, 0.7363], ["O", 0.159, 0.4295, 0.8396], ["O", 0.1192, 0.371, 0.5419], ["Hf", 0.3406, 0.9695, 0.479], ["O", 0.5874, 0.3688, 0.6609], ["Hf", 0.7433, 0.1127, 0.1857], ["O", 0.7242, 0.9664, 0.7468], ["O", 0.9935, 0.6292, 0.8914]]}, "structure_after_r2scan": {"lattice_angstrom": [[11.137, 0.004, 0.011], [0.004, 10.875, -0.251], [0.011, -0.251, 11.312]], "sites_fractional": [["O", 0.553, 0.5491, 0.0119], ["O", 0.7371, 0.68, 0.9966], ["O", 0.451, 0.7358, 0.1205], ["O", 0.388, 0.3353, 0.74], ["Hf", 0.9144, 0.6951, 0.0493], ["Hf", 0.5491, 0.9566, 0.755], ["O", 0.5748, 0.5651, 0.2843], ["Hf", 0.4797, 0.1549, 0.0499], ["O", 0.1742, 0.6849, 0.6869], ["O", 0.7273, 0.0484, 0.3724], ["Hf", 0.4683, 0.4764, 0.6223], ["O", 0.8702, 0.1471, 0.0632], ["Hf", 0.9637, 0.6155, 0.3067], ["O", 0.5911, 0.1003, 0.649], ["O", 0.0148, 0.4241, 0.3182], ["Hf", 0.361, 0.7373, 0.7049], ["Hf", 0.73, 0.6414, 0.5831], ["Hf", 0.2192, 0.1654, 0.1627], ["O", 0.6319, 0.2512, 0.1087], ["Hf", 0.2295, 0.2901, 0.6479], ["O", 0.8482, 0.5142, 0.6263], ["Hf", 0.1941, 0.4714, 0.3899], ["O", 0.8783, 0.7637, 0.5986], ["Er", 0.3134, 0.8574, 0.9868], ["O", 0.9093, 0.8427, 0.9449], ["O", 0.4015, 0.215, 0.2043], ["O", 0.9704, 0.8063, 0.3807], ["O", 0.8121, 0.2864, 0.2572], ["O", 0.2689, 0.8793, 0.8003], ["O", 0.484, 0.076, 0.4167], ["Hf", 0.6045, 0.6428, 0.8649], ["O", 0.9676, 0.5417, 0.131], ["O", 0.4958, 0.3175, 0.9419], ["Hf", 0.4891, 0.6666, 0.4112], ["O", 0.7265, 0.4765, 0.1583], ["O", 0.3799, 0.6346, 0.5508], ["O", 0.8203, 0.5395, 0.4018], ["O", 0.9555, 0.0453, 0.8635], ["O", 0.5592, 0.2926, 0.3736], ["O", 0.0778, 0.0435, 0.2055], ["Hf", 0.5554, 0.2453, 0.7702], ["Hf", 0.2939, 0.6331, 0.1614], ["Hf", 0.772, 0.8605, 0.3326], ["Er", 0.4529, 0.9255, 0.2302], ["O", 0.3003, 0.157, 0.5375], ["O", 0.6222, 0.8211, 0.2484], ["O", 0.022, 0.8135, 0.1426], ["Hf", 0.3825, 0.235, 0.3822], ["O", 0.8547, 0.3753, 0.9794], ["Hf", 0.6394, 0.1757, 0.4892], ["Hf", 0.1281, 0.8914, 0.2852], ["O", 0.1778, 0.8785, 0.4745], ["O", 0.294, 0.4767, 0.0619], ["O", 0.4313, 0.8954, 0.6269], ["O", 0.4917, 0.8029, 0.8493], ["O", 0.3504, 0.5655, 0.3224], ["O", 0.8182, 0.7058, 0.2192], ["O", 0.2755, 0.0345, 0.3216], ["Hf", 0.6885, 0.4234, 0.3354], ["Hf", 0.9399, 0.3579, 0.1513], ["O", 0.145, 0.6187, 0.2686], ["O", 0.3689, 0.579, 0.7925], ["O", 0.8342, 0.9569, 0.186], ["Er", 0.8589, 0.4862, 0.8056], ["O", 0.144, 0.98, 0.9842], ["O", 0.4152, 0.8308, 0.3921], ["O", 0.2917, 0.2134, 0.9991], ["O", 0.2185, 0.6854, 0.9858], ["Hf", 0.1637, 0.5969, 0.8405], ["Hf", 0.9726, 0.9842, 0.0582], ["O", 0.2585, 0.8235, 0.1885], ["O", 0.083, 0.2678, 0.1046], ["O", 0.596, 0.5237, 0.4947], ["O", 0.6718, 0.762, 0.4618], ["O", 0.0346, 0.8905, 0.7], ["O", 0.6628, 0.462, 0.829], ["Hf", 0.0553, 0.7658, 0.5538], ["O", 0.5645, 0.6386, 0.6842], ["O", 0.2249, 0.3016, 0.31], ["Hf", 0.3188, 0.3683, 0.9267], ["O", 0.7015, 0.2216, 0.8676], ["Hf", 0.6321, 0.6586, 0.1484], ["O", 0.5896, 0.0323, 0.1318], ["O", 0.7635, 0.6882, 0.7738], ["O", 0.3485, 0.3933, 0.5033], ["O", 0.4885, 0.0872, 0.8629], ["O", 0.3596, 0.0173, 0.0877], ["Hf", 0.874, 0.2098, 0.88], ["Hf", 0.6622, 0.3932, 0.0072], ["Hf", 0.8671, 0.8468, 0.7721], ["Hf", 0.1309, 0.002, 0.8096], ["O", 0.7695, 0.2955, 0.4752], ["Er", 0.9309, 0.3957, 0.5023], ["O", 0.06, 0.5955, 0.4758], ["O", 0.1731, 0.1565, 0.7435], ["O", 0.9215, 0.3059, 0.7483], ["O", 0.1789, 0.4153, 0.8143], ["O", 0.1206, 0.3703, 0.5382], ["Hf", 0.3406, 0.9755, 0.486], ["O", 0.5778, 0.3258, 0.6168], ["Hf", 0.7401, 0.1189, 0.1934], ["O", 0.7232, 0.9424, 0.7667], ["O", 0.9905, 0.6112, 0.8889]]}, "run_times": ["r²SCAN and HSE06 on the channel's crystal in our DFT code (8 atoms): 8 s on 16 vCPUs (Intel Xeon).", "melt, quench and vibrations of the glass with PET-MAD, 6 runs (103 atoms): 1,896 to 2,025 s each on 4 vCPUs (AMD EPYC).", "r²SCAN relaxation of the glass in our DFT code, 6 runs (103 atoms): 362 to 1,810 s each on 16 vCPUs (Intel Xeon).", "levels of the glass in our DFT code, once with HSE06 and twice with dielectric-dependent PBE0, 6 runs (103 atoms): 726 to 2,652 s each on 16 vCPUs (Intel Xeon).", "melt and quench of the insulator on the channel with PET-MAD, 10 runs (283 atoms): 1,172 to 6,024 s each on 16 vCPUs (AMD EPYC).", "r²SCAN relaxation of the stack in our DFT code, 10 runs (379 atoms): 247 to 1,017 s each on 16 vCPUs (Intel Xeon)."]}